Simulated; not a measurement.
{"formula": "Rb3Ce2HfSe6", "space_group": "C2/m", "property": "Bader charges", "method": {"name": "r²SCAN+rVV10, with Bader's analysis of the density", "program": "our DFT code", "known_error": "In our tests on over 100 crystals, our DFT code's and VASP's mean charges of an element differed by 0.01 e in the median, and by about 0.3 e at most, in perchlorates, where our DFT code's match a calculation with all the electrons."}, "notes": ["A Bader charge is not an oxidation state: in a salt it's usually smaller, and in an alloy it also counts how the atoms share the space.", "Our own script averages the atoms' charges, and gives any maximum of the density on a bond between two like atoms of a non-metal or metalloid to those atoms.", "Electrons between the atoms, as in an electride, count as an atom's unless the density has a maximum there.", "The values leave out spin–orbit coupling.", "The remaining notes are on the crystal's structure and ground state.", "r²SCAN leaves the 4f electron of trivalent Ce at the Fermi level, which can make an insulator a metal. A partly filled 4f shell has several states in r²SCAN, and a calculation can end in one that is up to 0.1 eV per atom above the lowest.", "r²SCAN+rVV10 can give a metal moments that are too large, or that the real one lacks, and can choose the wrong order."], "caution": "The crystal's structure or ground state is in some doubt; see the notes after the results.", "values": {"mean_charges_e": {"Rb": 0.77, "Ce": 1.74, "Hf": 2.04, "Se": -1.31}, "mean_basin_volumes_Å3": {"Rb": 28.2, "Ce": 21.9, "Hf": 14.5, "Se": 37.2}}, "structure": {"cell": {"a": 7.316, "b": 12.671, "c": 8.272, "beta": 107.23}, "sites": [["Rb", "2a", 0, 0, 0], ["Rb", "4g", 0, 0.3268, 0], ["Ce", "4h", 0, 0.1659, 0.5], ["Hf", "2d", 0, 0.5, 0.5], ["Se", "4i", 0.261, 0, 0.7012], ["Se", "8j", 0.2197, 0.3465, 0.6986]], "relaxed_in": "r²SCAN+rVV10", "starting_structure": "a calculated one from the Alexandria database"}, "ground_state": {"method": "r²SCAN+rVV10", "program": "our DFT code", "energy_above_hull_meV_per_atom": 49, "magnetic_order": "antiferromagnetic", "kind_of_order_is_decided_in_this_method": false}, "notes_on_the_results": {"notes": ["The remaining notes are on the crystal's structure and ground state.", "The magnetic order is undecided, since the lowest states are too close to rank with confidence.", "The ground state's Fermi level lies about 0.3 eV above a gap of about 0.4 eV, with 2 electrons between them for every 24 atoms."]}, "run_times": {"this_property": ["Our DFT code, r²SCAN+rVV10 single point with Bader charges, with its SCF unconverged (24 atoms, 120 k-points, spin-polarised): 16 min on 16 vCPUs (AMD EPYC).", "Our DFT code, r²SCAN+rVV10 single point with Bader charges (24 atoms, 120 k-points, spin-polarised): 52 min on 32 vCPUs (Intel Xeon).", "Together these used 32 vCPU-hours."]}}